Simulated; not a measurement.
{"formula": "CaAl2SiO4(OH)4", "space_group": "I4_1/a", "property": "spin–orbit splittings at the band edges", "method": {"name": "r²SCAN with spin–orbit coupling", "program": "dft", "known_error": "In our tests on 11 semiconductors with no atom heavier than tellurium, r²SCAN's split-off energies were typically 5% under the measured ones (in Carrier and Wei, arXiv:cond-mat/0403409), while its gaps are usually too narrow, and its spin splittings have had only one test against measurement (Sakano et al., arXiv:1205.3005)."}, "notes": ["The bands, and so the gap, were made self-consistent with spin–orbit coupling, with no atom moved.", "The crystal has an inversion, which with time reversal keeps every level twofold, so no band's spins are split.", "Coordinates of k are in the reciprocal axes of the conventional cell.", "The remaining notes are on the crystal's structure and ground state.", "The gap in r²SCAN is typically 20 to 30% too narrow, by our tests."], "structure": {"origin_choice": 2, "cell": {"a": 4.941, "c": 23.204}, "sites": [["Ca", "4a", 0, 0.25, 0.125], ["Al", "8e", 0, 0.25, 0.2846], ["H", "16f", 0.1175, 0.0635, 0.4665], ["Si", "4b", 0, 0.25, 0.625], ["O", "16f", 0.1312, 0.4951, 0.6634], ["O", "16f", 0.1704, 0.061, 0.22]], "relaxed_in": "r²SCAN", "starting_structure": "a measured one from the Crystallography Open Database"}, "values": {"r²SCAN_gap_without_the_coupling_eV": 5.56, "r²SCAN_gap_with_the_coupling_eV": 5.56, "valence_top_at": "zone-boundary point k = (0, 0, 1)", "conduction_bottom_at": "Γ", "valence_spin_splitting_meV": 0, "valence_spin_splitting_coefficient_α_eV_Å": 0, "conduction_spin_splitting_meV": 0, "conduction_spin_splitting_coefficient_α_eV_Å": 0}, "ground_state": {"method": "r²SCAN", "program": "dft", "energy_above_hull_meV_per_atom": 4, "magnetic_order": "none"}, "notes_on_the_results": {"notes": ["Without the coupling, neither edge is a threefold level that lies clear of the other bands, so no split-off energy is given."]}, "run_times": {"this_property": ["r²SCAN+SOC single point with band energies (32 atoms, 49 k-points, with a search for the band edges over many further k-points): 22 s on 16 vCPUs (AMD EPYC)."]}}